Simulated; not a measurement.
{"series": "Ions by the loss of Cl from CClₙBr, in the gas", "what_changes": "the number of Cl ligands, n", "about": "These values are gathered from the members' own records, and the series may have further members that aren't given here. A pair of members is compared in the methods that have both. The methods disagree on it if two put it in opposite orders, each by more than any stated margin, and it's otherwise too close to tell if one is within that margin. Signs are counted likewise. A percentage is null where the mean size is within the margin. Agreement between methods doesn't show that they're right.", "quantities": [{"quantity": "the threshold at 0 K of dissociative attachment, with the electron on what is lost, in eV", "methods_and_checks": ["A threshold is the least energy that an electron has to bring for the parts at rest, with no barrier or resonance calculated, and a negative one means that the step gives out energy. Single points in PySCF, in a triple-zeta basis with diffuse functions (quadruple zeta for CCSD(T)), on ωB97X-D3(BJ) structures, with a shared spin–orbit shift and, unless the value is vertical, zero-point energy. A member may never have been made. Each ion has the lowest form that any start reached. Other isomers weren't searched for, and may lie lower. Thresholds of attachment aren't checked against measurements."], "members": [{"member": "e⁻ + CClBr → CBr + Cl⁻", "ωB97M-V": -0.16, "PBE0-D3(BJ)": -0.09, "r²SCAN-D4": -0.15, "B2GP-PLYP-D3(BJ)": -0.22, "CCSD(T)": -0.19}, {"member": "e⁻ + CCl2Br → CClBr + Cl⁻", "ωB97M-V": -0.68, "PBE0-D3(BJ)": -0.38, "r²SCAN-D4": -0.48, "B2GP-PLYP-D3(BJ)": -0.57, "CCSD(T)": -0.72}, {"member": "e⁻ + CCl3Br → CCl2Br + Cl⁻", "ωB97M-V": -0.66, "PBE0-D3(BJ)": -0.74, "r²SCAN-D4": -0.86, "B2GP-PLYP-D3(BJ)": -0.7, "CCSD(T)": -0.62}], "agreement": {"margin": 0.05, "all methods": {"on_each_member's_sign": {"agree": 3, "disagree": 0}, "on_each_pair's_order": {"agree": 2, "disagree": 1}}, "PBE0-D3(BJ) against ωB97M-V": {"on_each_member's_sign": {"agree": 3, "disagree": 0}, "on_each_pair's_order": {"agree": 2, "disagree": 0, "too_close_to_tell": 1}, "mean_difference": 0.0967, "mean_absolute_difference_as_percent_of_the_mean_size": 30.0, "mean_absolute_difference_in_changes_between_members_as_percent_of_their_mean_size": 73.1}, "r²SCAN-D4 against ωB97M-V": {"on_each_member's_sign": {"agree": 3, "disagree": 0}, "on_each_pair's_order": {"agree": 2, "disagree": 0, "too_close_to_tell": 1}, "mean_difference": 0.00333, "mean_absolute_difference_as_percent_of_the_mean_size": 27.3, "mean_absolute_difference_in_changes_between_members_as_percent_of_their_mean_size": 76.9}, "B2GP-PLYP-D3(BJ) against ωB97M-V": {"on_each_member's_sign": {"agree": 3, "disagree": 0}, "on_each_pair's_order": {"agree": 2, "disagree": 0, "too_close_to_tell": 1}, "mean_difference": 0.00333, "mean_absolute_difference_as_percent_of_the_mean_size": 14.0, "mean_absolute_difference_in_changes_between_members_as_percent_of_their_mean_size": 32.7}, "CCSD(T) against ωB97M-V": {"on_each_member's_sign": {"agree": 3, "disagree": 0}, "on_each_pair's_order": {"agree": 2, "disagree": 0, "too_close_to_tell": 1}, "mean_difference": -0.01, "mean_absolute_difference_as_percent_of_the_mean_size": 7.3, "mean_absolute_difference_in_changes_between_members_as_percent_of_their_mean_size": 15.4}}}, {"quantity": "the threshold at 0 K of dissociative ionisation, in eV", "methods_and_checks": ["A threshold is the least energy that an electron has to bring for the parts at rest, with no barrier or resonance calculated, and a negative one means that the step gives out energy. Single points in PySCF, in a triple-zeta basis with diffuse functions (quadruple zeta for CCSD(T)), on ωB97X-D3(BJ) structures, with a shared spin–orbit shift and, unless the value is vertical, zero-point energy. A member may never have been made. Each ion has the lowest form that any start reached. Other isomers weren't searched for, and may lie lower. The check that follows covers only the members that are marked as within it. On 16 measured thresholds of dissociative ionisation (of halomethanes, three hydrides and three carbonyls), ωB97M-V is off by a mean of 0.25 eV (2.1%), which passes the limit of 3% that was set beforehand, as do its trends."], "members": [{"member": "e⁻ + CClBr → CBr⁺ + Cl + 2 e⁻", "note": "It's within the check.", "ωB97M-V": 12.11, "PBE0-D3(BJ)": 12.34, "r²SCAN-D4": 12.36, "B2GP-PLYP-D3(BJ)": 12.01, "CCSD(T)": 11.96}, {"member": "e⁻ + CCl2Br → CClBr⁺ + Cl + 2 e⁻", "ωB97M-V": 11.88, "PBE0-D3(BJ)": 11.93, "r²SCAN-D4": 11.82, "B2GP-PLYP-D3(BJ)": 11.76, "CCSD(T)": 11.83}, {"member": "e⁻ + CCl3Br → CCl2Br⁺ + Cl + 2 e⁻", "note": "It's within the check.", "ωB97M-V": 10.84, "PBE0-D3(BJ)": 10.76, "r²SCAN-D4": 10.66, "B2GP-PLYP-D3(BJ)": 10.72, "CCSD(T)": 10.88}], "agreement": {"margin": 0.05, "all methods": {"on_each_member's_sign": {"agree": 3, "disagree": 0}, "on_each_pair's_order": {"agree": 3, "disagree": 0}}, "PBE0-D3(BJ) against ωB97M-V": {"on_each_member's_sign": {"agree": 3, "disagree": 0}, "on_each_pair's_order": {"agree": 3, "disagree": 0}, "mean_difference": 0.0667, "mean_absolute_difference_as_percent_of_the_mean_size": 1.0, "mean_absolute_difference_in_changes_between_members_as_percent_of_their_mean_size": 24.4}, "r²SCAN-D4 against ωB97M-V": {"on_each_member's_sign": {"agree": 3, "disagree": 0}, "on_each_pair's_order": {"agree": 3, "disagree": 0}, "mean_difference": 0.00333, "mean_absolute_difference_as_percent_of_the_mean_size": 1.4, "mean_absolute_difference_in_changes_between_members_as_percent_of_their_mean_size": 33.9}, "B2GP-PLYP-D3(BJ) against ωB97M-V": {"on_each_member's_sign": {"agree": 3, "disagree": 0}, "on_each_pair's_order": {"agree": 3, "disagree": 0}, "mean_difference": -0.113, "mean_absolute_difference_as_percent_of_the_mean_size": 1.0, "mean_absolute_difference_in_changes_between_members_as_percent_of_their_mean_size": 1.6}, "CCSD(T) against ωB97M-V": {"on_each_member's_sign": {"agree": 3, "disagree": 0}, "on_each_pair's_order": {"agree": 3, "disagree": 0}, "mean_difference": -0.0533, "mean_absolute_difference_as_percent_of_the_mean_size": 0.7, "mean_absolute_difference_in_changes_between_members_as_percent_of_their_mean_size": 15.0}}}, {"quantity": "the threshold at 0 K of dissociative attachment, with the electron on what remains, in eV", "methods_and_checks": ["A threshold is the least energy that an electron has to bring for the parts at rest, with no barrier or resonance calculated, and a negative one means that the step gives out energy. Single points in PySCF, in a triple-zeta basis with diffuse functions (quadruple zeta for CCSD(T)), on ωB97X-D3(BJ) structures, with a shared spin–orbit shift and, unless the value is vertical, zero-point energy. A member may never have been made. Each ion has the lowest form that any start reached. Other isomers weren't searched for, and may lie lower. Thresholds of attachment aren't checked against measurements."], "members": [{"member": "e⁻ + CClBr → CBr⁻ + Cl", "ωB97M-V": 1.97, "PBE0-D3(BJ)": 1.88, "r²SCAN-D4": 1.8, "B2GP-PLYP-D3(BJ)": 1.82, "CCSD(T)": 1.88}, {"member": "e⁻ + CCl2Br → CClBr⁻ + Cl", "ωB97M-V": 1.19, "PBE0-D3(BJ)": 1.28, "r²SCAN-D4": 1.15, "B2GP-PLYP-D3(BJ)": 1.14, "CCSD(T)": 1.05}, {"member": "e⁻ + CCl3Br → CCl2Br⁻ + Cl", "ωB97M-V": 0.83, "PBE0-D3(BJ)": 0.84, "r²SCAN-D4": 0.68, "B2GP-PLYP-D3(BJ)": 0.77, "CCSD(T)": 0.71}], "agreement": {"margin": 0.05, "all methods": {"on_each_member's_sign": {"agree": 3, "disagree": 0}, "on_each_pair's_order": {"agree": 3, "disagree": 0}}, "PBE0-D3(BJ) against ωB97M-V": {"on_each_member's_sign": {"agree": 3, "disagree": 0}, "on_each_pair's_order": {"agree": 3, "disagree": 0}, "mean_difference": 0.00333, "mean_absolute_difference_as_percent_of_the_mean_size": 4.8, "mean_absolute_difference_in_changes_between_members_as_percent_of_their_mean_size": 15.8}, "r²SCAN-D4 against ωB97M-V": {"on_each_member's_sign": {"agree": 3, "disagree": 0}, "on_each_pair's_order": {"agree": 3, "disagree": 0}, "mean_difference": -0.12, "mean_absolute_difference_as_percent_of_the_mean_size": 9.0, "mean_absolute_difference_in_changes_between_members_as_percent_of_their_mean_size": 11.4}, "B2GP-PLYP-D3(BJ) against ωB97M-V": {"on_each_member's_sign": {"agree": 3, "disagree": 0}, "on_each_pair's_order": {"agree": 3, "disagree": 0}, "mean_difference": -0.0867, "mean_absolute_difference_as_percent_of_the_mean_size": 6.5, "mean_absolute_difference_in_changes_between_members_as_percent_of_their_mean_size": 8.8}, "CCSD(T) against ωB97M-V": {"on_each_member's_sign": {"agree": 3, "disagree": 0}, "on_each_pair's_order": {"agree": 3, "disagree": 0}, "mean_difference": -0.117, "mean_absolute_difference_as_percent_of_the_mean_size": 8.8, "mean_absolute_difference_in_changes_between_members_as_percent_of_their_mean_size": 4.4}}}]}